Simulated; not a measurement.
{"formula": "Cs2PuCl6", "space_group": "Fm-3m", "property": "relaxed structure and formation energy", "method": {"name": "r²SCAN+rVV10", "program": "dft", "known_error": "On compounds of Pa to Cm in our tests, with or without rVV10, it missed over 50 measured formation enthalpies by 0.07 to 0.08 eV per atom and 147 volumes by 2.2% on average."}, "notes": ["A learned potential took the relaxation's first steps, and DFT finished it. No distortion of lower symmetry was looked for, except any that an order of spins or orbitals brings, so the crystal may be unstable against one.", "The values with spin–orbit coupling rest on a further run, with no atom moved and the spins started along c. All the others leave it out. With Pa to Cm we haven't tested the coupling's effect on the formation energy against measurement, and it can differ much between functionals and between programs.", "The hull is built from a list of measured and predicted phases of these elements, in the same method. Most of those were relaxed by a learned potential and then loosely by DFT, which in a few left the potential's cell as it was.", "In our tests the cohesive energies of Th to Cm missed by up to 1 eV per atom.", "The density takes Pu's mass number as 244.", "The formation energy is relative to bcc Cs, distorted δ-Pu (not its usual form, antiferromagnetic in r²SCAN+rVV10, unlike the real metal) and Cl₂ molecules.", "A partly filled 5f shell has several states in r²SCAN, and a calculation can end in one that is up to 0.1 eV per atom above the lowest, with another gap and another ranking of the magnetic orders.", "The moments on plutonium are the spins alone, without the orbital moment, which opposes the spin and is usually as large or larger. The real moments on plutonium, and their order, may be quite different, or they may vanish.", "Plutonium has no stable isotope, so this crystal is radioactive.", "Its gap is called direct or indirect in the zone of the magnetic cell, which is twice as large as the crystal's primitive cell and folds its bands. r²SCAN puts the filled 5f levels of plutonium too high and the empty ones too low, so the real gap may be much wider than r²SCAN's, as it was by 1.5 to 2 eV in our tests of three dioxides.", "r²SCAN+rVV10 can choose the wrong magnetic order, or give one to a crystal that really has none."], "caution": "Some of these results are doubtful; see the notes after them.", "values": {"formation_energy_eV_per_atom": -2.329, "energy_above_hull_meV_per_atom": 25, "cohesive_energy_eV_per_atom": 3.79, "band_gap_eV": 0.87, "gap_is_direct": true, "least_direct_gap_eV": 0.87, "density_g_per_cm3": 4.2, "volume_Å3_per_atom": 31.77, "magnetic_order": "antiferromagnetic", "kind_of_order_is_decided_in_this_method": true, "net_moment_μB_per_formula_unit": 0.0, "formation_energy_with_spin_orbit_eV_per_atom": -2.364, "band_gap_with_spin_orbit_eV": 1.08, "dimensions_of_bonding": 3, "is_polar": false, "nearest_neighbours_Å": {"Pu–Cl": 2.59, "Cs–Cl": 3.7}, "neighbours": {"Cs": "12 Cl at 3.70 Å [CsCl₁₂ cuboctahedron]", "Pu": "6 Cl at 2.59 Å [PuCl₆ octahedron]", "Cl": "1 Pu at 2.59 Å and 4 Cs at 3.70 Å"}, "lowest_mixture_of_other_formulas": [{"formula": "Cs3PuCl6", "space_group": "C2/c", "share_of_atoms": 0.635, "formation_energy_eV_per_atom": -2.456, "structure_is_by_analogy": true}, {"formula": "PuCl4", "space_group": "C2/c", "share_of_atoms": 0.238, "formation_energy_eV_per_atom": -2.151, "structure_is_by_analogy": true}, {"formula": "CsCl3", "space_group": "Pnma", "share_of_atoms": 0.127, "formation_energy_eV_per_atom": -1.332, "structure_is_by_analogy": true}], "energy_above_that_mixture_meV_per_atom": -88}, "measured": ["Measured on Cs2PuCl6 (P-3m1): formation enthalpy -1982 kJ/mol (298.15 K, selected value of the NEA critical review).", "Measured on Cs2PuCl6 (P-3m1): formation enthalpy -466.9 kcal/mol (298 K, solution calorimetry).", "Measured on Cs2PuCl6 (P-3m1): volume 32.26 Å³/atom (diffraction)."], "structure": {"cell": {"a": 10.457}, "sites": [["Cs", "8c", 0.25, 0.25, 0.25], ["Pu", "4a", 0, 0, 0], ["Cl", "24e", 0.2475, 0, 0]], "relaxed_in": "r²SCAN+rVV10", "before_relaxation": {"source": "a calculated one from the Alexandria database", "space_group": "Fm-3m", "cell": {"a": 10.915}, "sites": [["Cs", "8c", 0.25, 0.25, 0.25], ["Pu", "4a", 0, 0, 0], ["Cl", "24e", 0.2382, 0, 0]]}}, "notes_on_the_results": {"notes": ["The crystal lies 25 meV per atom above another structure of this formula, a measured one (COD 2310852) in space group P-3m1. That structure has a formation energy of −2.354 eV per atom and 31.2 Å³ per atom, and is listed with 9 atoms in its primitive cell. On its own mesh of k-points, that structure's gap is 1.3 eV in r²SCAN+rVV10 (a full calculation may find another magnetic order, and a gap that differs by about 1 eV).", "In its magnetic order, a distortion strains the crystal by up to 0.2% and shifts atoms by up to 0.01 Å, which is averaged out in the structure that is given."]}, "run_times": {"relaxation_and_ground_state": ["The learned potential PET-OMat, first guess at the structure, which DFT may not use (9 atoms): 8 s on 4 vCPUs (AMD EPYC).", "r²SCAN+rVV10 single point, 6 runs (spin-polarised): from 26 s (9 atoms, 4×4×4 k-mesh, light settings) to 66 s (18 atoms, 32 k-points, light settings) on 4 vCPUs (Intel Xeon), summing to 4.4 min.", "r²SCAN+rVV10 single point (18 atoms, 64 k-points, spin-polarised): 52 s on 16 vCPUs (Intel Xeon).", "r²SCAN+rVV10 relaxation, 2 runs (spin-polarised): 32 s (9 atoms, 4×4×4 k-mesh, 8 steps) and 2.3 min (18 atoms, 32 k-points, 4 steps) on 16 vCPUs.", "r²SCAN+rVV10 single point with band energies, 3 runs (18 atoms, spin-polarised): from 49 s (25 k-points, bands at 8 k-points) to 85 s (64 k-points, bands at 47 k-points) on 16 vCPUs (Intel Xeon), summing to 3.5 min.", "r²SCAN+rVV10+SOC single point with band energies, 2 runs (18 atoms, 25 k-points): 8.6 min (bands at 8 k-points) and 26 min (with a search for the band edges over many further k-points) on 16 vCPUs (Intel Xeon).", "Together these used 11 vCPU-hours."]}}